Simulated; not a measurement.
{"formula": "LiGaO2", "space_group": "Pna2_1", "property": "the elastic constants, and the bulk, shear and Young's moduli", "method": {"name": "small strains, starting from the crystal as relaxed in optB86b-vdW", "program": "VASP 6.6.1", "run_in": "optB86b-vdW", "as_run": ["VASP strained the relaxed crystal, in optB86b-vdW."], "in_general": "The cell is strained slightly along each independent direction, its atoms are relaxed, and the elastic constants are read from the stresses, in the ground state's own method and magnetic order. The moduli are Hill's means for a dense polycrystal at 0 K. They say how a perfect crystal gives at first, and nothing of when it yields or breaks. Our DFT code, VASP or ABINIT gives the forces and stresses, and our own scripts fit the constants to them. Outside our DFT code they also relax the atoms, and they correct VASP's stress for its cutoff."}, "notes": ["VASP strained the relaxed crystal, in optB86b-vdW."], "values": {"bulk_modulus_in_GPa": 91, "shear_modulus_in_GPa": 47, "Young's_modulus_in_GPa": 120}, "structure": {"cell": {"a": 5.424, "b": 6.384, "c": 5.044}, "sites": [["Li", "4a", 0.0821, 0.1244, 0], ["Ga", "4a", 0.0829, 0.626, -0.004], ["O", "4a", 0.0711, 0.6147, 0.625], ["O", "4a", 0.0899, 0.1359, 0.6074]], "relaxed_in": "optB86b-vdW", "starting_structure": "a measured one from the Crystallography Open Database"}, "notes_on_the_results": {"notes": ["Elastic constants in GPa (atoms relaxed under strains of about 1%, x along a and y in the plane of a and b): C₁₁ = 169, C₁₂ = 70.7, C₁₃ = 53.6, C₂₂ = 141, C₂₃ = 53.0, C₃₃ = 157, C₄₄ = 48.3, C₅₅ = 40.8, C₆₆ = 49.8.", "A polycrystal, by Hill's mean: bulk modulus 90.9 GPa, shear modulus 46.7 GPa, Young's modulus 120 GPa, Poisson's ratio 0.28."]}, "run_times": {"this_calculation": ["The learned potential PET-OMat, finite-difference Hessian to precondition DFT's relaxation, 7 runs (16 atoms): 12 to 13 s each on 4 vCPUs (AMD EPYC), summing to 88 s.", "VASP, optB86b-vdW relaxation in a fixed cell for the elastic constants, 7 runs (16 atoms, 120 k-points): from 78 s (2 steps) to 3.2 min (3 steps) on 32 vCPUs, summing to 18 min.", "Together these used 9.9 vCPU-hours."]}}